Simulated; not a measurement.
{"step": "CHNH2* → CHNH* + H*", "face": "γ-TiAl(110)", "about": "Part of a network of reactions for the thermal atomic layer deposition of TiAl on itself. The slab was cut from the crystal at rev-vdW-DF2's lattice (a = 2.808, c = 4.064 Å), and is 8.4 Å thick, with its lowest 57% of atoms held and Al outermost. Its indices are those of the usual four-atom cell, whose a is √2 times that one. In rev-vdW-DF2 it had the lowest surface energy, by only 1 to 3%, of 8 endings of 5 low-index faces that aren't polar, each in its smallest cell, at chemical potentials midway between those of the film's equilibria with its two neighbouring solids. In rev-vdW-DF2's tests of this slab with Cl, CO and an adatom, a finer k-mesh than the energies' moved an energy of adsorption by up to 0.02 eV (1.3%), a wider cell (where the site was the same) by 0.02 eV (1.4%), and more held layers by 0.09 eV (6.0%), where the percentages are of those energies' mean size. The film is taken to be this form of the crystal, though it may grow in another, or be amorphous. The clean slab has no moment in rev-vdW-DF2, but r²SCAN+rVV10 has a magnetic state that is 5 meV an atom lower, which isn't used.", "method": "Plane-wave PAW DFT in our DFT code. rev-vdW-DF2 made the structures and vibrations, from starts that learned potentials proposed, and r²SCAN+rVV10, optB88-vdW and RPBE are single points on those structures. optB88-vdW is close kin to rev-vdW-DF2, so their agreement shows little, and RPBE has no dispersion, so it binds large fragments too weakly. A star marks what is adsorbed. Each fragment is alone in its cell on a clean face, where a film that grows is crowded and rough. Energies are electronic, with no zero-point energy unless they say so. The slab is Al48Ti36, with its lowest 48 atoms held, in a cell of 1.37 nm² by 25 Å, with a dipole correction. Its k-mesh is 2×2 shifted for structures and 3×3 for energies, which are extrapolated from a Gaussian smearing of 0.2 eV. Each energy had a search for lower electronic states. rev-vdW-DF2's also tested for a magnet, and the other methods have spin only where it found one. Wavenumbers are with the slab held still, so by the reduced mass the stretch of a bond to one of its atoms is too low, by up to about half where that atom is much the lighter. Reactants and products are each at their lowest found, and apart, from runs that aren't among those timed here. Atoms count as bonded within 1.22 times the sum of their covalent radii plus 0.1 Å, and hollows of different stacking aren't told apart.", "search": "The learned potential PET-MAD began 18 scans and 40 guesses with the bonds half made, and refined the lowest, which it also tried at 24 other places. Another learned potential climbed from 32 copies of the lowest tops. DFT tried 3 of the lowest paths, and a lower one may exist. Moves between sites and conformers are taken to be faster than the step. One calculator jumped between all these structures, which is the likely cause of any warning on its trajectory's energy.", "known_errors": ["Against 15 barriers of small molecules on Ru, Rh, Ir and NiAl, derived from measurements (three are those of functionals that match molecular beams, one of them RPBE), the mean absolute error was 0.41 eV (46% of the mean size) in rev-vdW-DF2, 0.50 (55%) in r²SCAN+rVV10, 0.35 (39%) in optB88-vdW and 0.16 (18%) in RPBE. On average rev-vdW-DF2 put the 7 from the gas 0.56 eV (77%) too low, the 5 splittings on the surface 0.29 eV (31%) too low and the 3 recombinations 0.28 eV (22%) too high. In rev-vdW-DF2, 29 differences between them of over 0.2 eV (0.87 on average) were 58% off, and 86% had the right sign. So rev-vdW-DF2 missed our pass mark (0.2 eV and 25%, with differences under 50% off and 85% right in sign). RPBE met it. Trends between faces are barely tested. No measured case had a halogen, a precursor or a large ligand, or was on Mo or a silicide.", "A random 162 steps were searched again on PET-MAD alone, about three times as hard and from another seed. In rev-vdW-DF2 its top was over 0.1 eV lower (about 14% of a typical barrier) in 24, and that much higher in 11. Only 10 of the lower ones were converged saddles that lead to the products, and those were at most 0.5 eV lower.", "As a test of the program alone, VASP made r²SCAN+rVV10 single points on the same structures for 1099 steps of smaller fragments without spin. Its barriers differed from our DFT code's by a mean 0.004 eV (0.6% of their mean size), and by at most 0.03."], "outcome": "The top is a saddle that was converged on DFT's forces, with a negative curvature along its mode. DFT relaxations from its two sides gave the structures before and after it. Those could stop at 0.05 eV/Å, so either may be a shelf and no true minimum.", "top_above_the_reactants_eV": {"rev-vdW-DF2": 0.89, "r²SCAN+rVV10": 0.99, "optB88-vdW": 0.86, "RPBE": 1.01, "range": "0.15 eV, 16% of their mean size (0.13 eV without RPBE)"}, "reaction_energy_eV": {"rev-vdW-DF2": -0.67, "r²SCAN+rVV10": -0.65, "optB88-vdW": -0.71, "RPBE": -0.42, "range": "0.29 eV, 47% of their mean size (0.06 eV without RPBE)", "signs": "agree"}, "rates": {"about": "By transition-state theory, at kT/h over the highest in free energy of the top and the two sides, with no tunnelling, diffusion or count of equivalent paths. Where two fragments meet, a constant is per site, and is to be multiplied by both coverages. The adsorbate's atoms vibrate harmonically on a rigid slab, with imaginary modes and those under 50 cm⁻¹ raised to that, which understates the entropy of what is loosely bound.", "°C": [200, 300, 400], "forward": {"rev-vdW-DF2_zero_point_change_to_the_top_eV": -0.11, "rev-vdW-DF2_prefactor_over_the_top_at_300_°C_per_s": "5.7e+12", "log10_rate_constant_per_s": {"rev-vdW-DF2": [4.4, 5.9, 6.9], "r²SCAN+rVV10": [3.3, 5.0, 6.2], "optB88-vdW": [4.8, 6.2, 7.2], "RPBE": [3.2, 4.9, 6.1], "range": [1.6, 1.3, 1.1], "range_without_RPBE": [1.5, 1.2, 1.0]}}, "backward": {"rev-vdW-DF2_zero_point_change_to_the_top_eV": 0.03, "rev-vdW-DF2_prefactor_over_the_top_at_300_°C_per_s": "1.1e+13", "log10_rate_constant_per_s": {"rev-vdW-DF2": [-4.0, -1.0, 1.1], "r²SCAN+rVV10": [-4.8, -1.6, 0.6], "optB88-vdW": [-4.0, -1.0, 1.1], "RPBE": [-2.5, 0.3, 2.2], "range": [2.3, 1.9, 1.6], "range_without_RPBE": [0.8, 0.6, 0.5]}}}, "in_rev-vdW-DF2": {"apart": {"CHNH2*": "C to 2 Al and 2 Ti; H to 1 Ti; N to 1 Al", "CHNH*": "C to 1 Al and 2 Ti; H to 1 Ti; N to 1 Al and 1 Ti", "H*": "H to 1 Al and 2 Ti"}, "along_the_path": {"before": {"eV_against_the_top_on_the_structures_mesh": -0.45, "parting_N3–H5_Å": 1.03, "bonded": "C to 2 Al and 1 Ti; N to 1 Al"}, "top": {"eV_against_the_top_on_the_structures_mesh": 0.0, "parting_N3–H5_Å": 1.17, "bonded": "C to 1 Al and 1 Ti; N to 1 Al and 1 Ti; H to 1 Ti"}, "after": {"eV_against_the_top_on_the_structures_mesh": -1.16, "parting_N3–H5_Å": 2.23, "bonded": "C to 1 Al and 1 Ti; N to 1 Al and 1 Ti; H to 1 Al and 2 Ti"}}, "at_the_top": {"bonds_to_the_slab_Å": {"C1–Al(s)": [1.97], "C1–Ti(s)": [2.35], "N3–Al(s)": [2.01], "N3–Ti(s)": [2.41], "H5–Ti(s)": [2.08]}, "own_bonds_Å": {"C1–H2": 1.1, "C1–N3": 1.49, "N3–H4": 1.03, "N3–H5": 1.17}, "bader_charge_e": -1.6, "bader_charges_e": {"C1": -0.8, "H2": 0.01, "N3": -1.29, "H4": 0.39, "H5": 0.09}, "work_function_eV": {"clean": 4.29, "with_it": 3.9}, "d_band_centre_of_the_bonded_atoms_when_clean_eV": 1.13, "largest_move_of_a_slab_atom_Å": 0.5, "wavenumbers_cm-1": "302i 183 306 401 450 503 747 853 991 1016 1206 1402 1516 2999 3300", "structure_Å": "C1 0.00 0.00 0.79; H2 0.56 0.49 1.59; N3 -0.07 -1.48 1.01; H4 0.07 -1.73 2.00; H5 0.86 -2.03 0.59; Ti(s) 0.75 -0.98 -1.20; Al(s) -1.79 0.55 0.18; Al(s) -1.66 -2.33 0.11"}}, "run_times": ["a search for a fragment's poses with the learned potential PET-MAD (89 atoms): 177 s on 16 vCPUs (AMD EPYC).", "a search for a step's saddles with the learned potential PET-MAD (89 atoms): 740 s on 16 vCPUs (AMD EPYC).", "rev-vdW-DF2 search for a saddle and its ends in our DFT code, with the learned potential PET-MAD choosing the steps, 2 runs (89 atoms): 332 to 528 s each on 16 vCPUs (AMD EPYC).", "rev-vdW-DF2 relaxation of a slab in our DFT code (84 atoms): 24 s on 16 vCPUs (AMD EPYC).", "rev-vdW-DF2 single point on a slab in our DFT code, with a search for lower electronic states, 3 runs (84 to 89 atoms): 22 to 418 s each on 16 vCPUs (AMD EPYC, Intel Xeon).", "r²SCAN+rVV10 single point on a slab in our DFT code, with a search for lower electronic states, 2 runs (84 to 89 atoms): 85 to 145 s each on 16 vCPUs (AMD EPYC).", "optB88-vdW single point on a slab in our DFT code, with a search for lower electronic states, 2 runs (84 to 89 atoms): 35 to 54 s each on 16 vCPUs (AMD EPYC).", "RPBE single point on a slab in our DFT code, with a search for lower electronic states, 2 runs (84 to 89 atoms): 26 to 34 s each on 16 vCPUs (AMD EPYC).", "searches for saddles and their ends with a learned potential, and not DFT (89 atoms): 19 s on one shared H100.", "rev-vdW-DF2 force constants of an adsorbate by finite differences in our DFT code (89 atoms): 380 s on 16 vCPUs (AMD EPYC)."]}